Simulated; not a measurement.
{"formula": "K3NpPu3Te8", "space_group": "R-3m", "property": "magnetic ground state among collinear orders", "method": {"name": "r²SCAN+rVV10", "program": "dft", "known_error": "On compounds of Ce, Yb and the actinides in our tests, it told rightly whether a magnet has a net moment or is an antiferromagnet in 29 of 41, and gave moments to 30 of 43 that have no magnetic order."}, "notes": ["The moments are spins alone, and a site's is that within a sphere whose radius is about 0.4 of its atom's shortest bond.", "A label such as Te1 counts that element's sites, in the structure's order.", "A partly filled 5f shell has several states in r²SCAN, and a calculation can end in one that is up to 0.1 eV per atom above the lowest, with another gap and another ranking of the magnetic orders.", "The moments on neptunium and plutonium are the spins alone, without the orbital moment, which opposes the spin and is usually as large or larger. The real moments on neptunium and plutonium, and their order, may be quite different, or they may vanish. With five 5f electrons plutonium's real moment is about 1 μB at most, and with six it is zero, so a larger spin here doesn't mean a larger real moment.", "Spin–orbit coupling, which is left out, splits the 5f bands of neptunium and plutonium, and may change the band gap markedly.", "With moments on an open 5f shell, the gap in r²SCAN+rVV10 was typically one to two thirds of HSE06's in our tests, both without spin–orbit coupling, which may narrow them."], "caution": "Some of these results are doubtful; see the notes after them.", "values": {"magnetic_order": "ferrimagnetic", "kind_of_order_is_decided_in_this_method": true, "net_moment_μB_per_formula_unit": 12.0, "magnetisation_T": 0.24, "site_moments_μB": {"Np": -3.25, "Pu": 4.97, "Te1": -0.09}}, "structure": {"cell": {"a": 9.068, "c": 24.37}, "sites": [["K", "9d", 0.5, 0, 0.5], ["Np", "3a", 0, 0, 0], ["Pu", "9e", 0.5, 0, 0], ["Te", "6c", 0, 0, 0.262], ["Te", "18h", 0.1629, 0.8371, 0.07]], "relaxed_in": "r²SCAN+rVV10", "starting_structure": "a calculated one from the Alexandria database"}, "ground_state": {"method": "r²SCAN+rVV10", "program": "dft", "energy_above_hull_meV_per_atom": 44}, "notes_on_the_results": {"notes": ["By their coarse meshes of k-points, the list's energies can be several meV off.", "Spins are opposed in all of the Np–Pu pairs at 4.53 Å and in none of the Pu–Pu pairs at 4.53 Å.", "This is the lowest state found from six collinear starts. The list's distances and energies, per Np or Pu atom, are from rougher runs with fewer k-points, on the structure relaxed from parallel spins. With the two compared states relaxed and with the full k-points, the lowest of them no longer lies lower. The list leaves out further states, from −8.7 up. In the list, the states at −9.4 and 0 are metals.", "Its bands and formation energy have no values with spin–orbit coupling, since the further runs for that didn't find the crystal's gap again, even without the coupling.", "The sizes of their spin moments in μB with the coupling, and in brackets without it, are: Np 3.06 (3.21), Pu 4.79 (4.98), net 11.67 (12.00) per formula unit."]}}